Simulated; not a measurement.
{"formula": "CaBi2", "space_group": "Cmcm", "property": "sound speeds, the Debye temperature, and rough estimates of the thermal conductivity", "method": {"name": "Christoffel's equation for sound, starting from the crystal as relaxed in PBEsol", "program": "dft", "run_in": "PBEsol", "by_quantity": ["Debye temperature, longitudinal speed of sound, transverse speed of sound: PBEsol, from the elastic constants"], "in_general": "The elastic constants, from strained cells in the ground state's own method, give the speeds and the Debye temperature. Cahill's model gives the conductivity of a glass, and Slack's formula a rough one for the crystal, with no scattering calculated and the anharmonicity guessed from Poisson's ratio. In our test on 51 measured crystals, with r²SCAN's elastic constants, Slack's was typically off by a factor of 2.6, either way. The ground state's own program gives the stresses. Our own scripts fit the elastic constants to them, and apply the published formulas."}, "values": {"longitudinal_sound_speed_of_a_polycrystal_in_km/s": 2.91, "shear_sound_speed_of_a_polycrystal_in_km/s": 1.58, "Debye_mean_of_the_sound_speeds_in_km/s": 1.75, "highest_sound_speed_in_any_direction_in_km/s": 3.27, "lowest_sound_speed_in_any_direction_in_km/s": 1.28, "acoustic_impedance_of_a_polycrystal_in_MRayl": 24.8, "Debye_temperature_from_the_elastic_constants_in_K": 168, "least_lattice_thermal_conductivity_at_300_K_by_Cahill's_model_in_W/(m_K)": 0.34, "lattice_thermal_conductivity_at_300_K_by_Slack's_formula_in_W/(m_K)": null}, "structure": {"cell": {"a": 4.719, "b": 16.823, "c": 4.508}, "sites": [["Ca", "4c", 0, 0.0981, 0.25], ["Bi", "4c", 0, 0.4335, 0.25], ["Bi", "4c", 0, 0.7422, 0.25]], "relaxed_in": "PBEsol", "starting_structure": "a measured one from the Crystallography Open Database"}, "notes_on_the_results": {"notes": ["Sound, from the elastic constants by the DFT code's PBEsol: in a polycrystal 2.91 km/s lengthwise and 1.58 in shear, from a bulk modulus of 43.9 GPa, a shear modulus of 21.1 GPa and a density of 8.50 g/cm³. Its acoustic impedance is 24.8 MRayl.", "The three waves' speeds in km/s are 2.97, 1.93 and 1.44 along a; 2.74, 1.65 and 1.44 along b; 2.91, 1.93 and 1.65 along c. Over all directions they range from 1.28 to 3.27.", "Debye temperature: 168 K, from a mean speed of 1.75 km/s, which is over the single crystal's directions and weights the slowest waves most.", "Cahill's model gives 0.34 W/(m K) at 300 K for the conductivity that its lattice would have as a glass, which is roughly the least that it could have.", "In PBEsol it is a metal, whose electrons carry and scatter heat, so Slack's estimate is left out."]}, "run_times": {"this_calculation": ["PBEsol relaxation in a fixed cell for the elastic constants, 6 runs (6 atoms, 2,940 k-points): from 33 s (3 steps) to 2.7 min (6 steps) on 16 vCPUs, summing to 7.1 min."]}}